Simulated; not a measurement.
{"formula": "YbAuIn2", "space_group": "Cmcm", "property": "plasma frequency and Fermi velocity", "method": {"name": "r²SCAN", "program": "The DFT code and BoltzTraP2 26.3.1", "known_error": "In our tests on 28 metals, its plasma frequencies missed the measured ones by 13% in the median and were mostly too high, most of all in the magnets Fe and FeSn, at 1.7 and 2.6 times the measured."}, "notes": ["BoltzTraP2 interpolated the bands from 480 irreducible k-points. The sums over the Fermi surface are at 300 K, without spin–orbit coupling. The plasma frequency is Drude's, unscreened. All electrons are taken to have one mean free path λ, which isn't calculated. Correlations that make electrons heavier are left out.", "The remaining notes are on the crystal's structure and ground state.", "r²SCAN binds trivalent Yb too weakly, by about 0.6 eV for each Yb atom beyond its usual error, and divalent YbCl₂ by 0.4, in our tests against measurement. It also puts Yb's filled 4f levels too high, which narrows the gap of a compound of divalent Yb or closes it."], "caution": "The crystal's structure or ground state is in some doubt; see the notes after the results.", "structure": {"cell": {"a": 4.557, "b": 10.771, "c": 7.557}, "sites": [["Yb", "4c", 0, 0.0762, 0.25], ["Au", "4c", 0, 0.7893, 0.25], ["In", "8f", 0, 0.3664, 0.0499]], "relaxed_in": "r²SCAN", "starting_structure": "a measured one from the Crystallography Open Database"}, "values": {"plasma_frequency_eV": 3.35, "rms_fermi_velocity_1e5_m_per_s": 4.72, "resistivity_times_mean_free_path_1e-16_ohm_m2": 22.1, "lowest_plasma_frequency_eV": 2.87, "highest_plasma_frequency_eV": 4.08, "resistivity_times_mean_free_path_along_best_axis_1e-16_ohm_m2": 15.4, "resistivity_times_mean_free_path_along_worst_axis_1e-16_ohm_m2": 31.1}, "ground_state": {"method": "r²SCAN", "program": "dft", "energy_above_hull_meV_per_atom": 0, "magnetic_order": "none"}, "notes_on_the_results": {"notes": ["The plasma frequency is 4.08 eV along a, 2.97 along b and 2.87 along c, with a root mean square of 3.35. On their own k-mesh, these sums have 0.45 states per eV and atom at the Fermi level.", "The resistivity times λ is 15.4 × 10⁻¹⁶ Ω m² along a, 25.6 along b and 31.1 along c, with a harmonic mean of 22.1.", "The remaining notes are on the crystal's structure and ground state.", "Spin–orbit coupling takes the ground state's density of states at the Fermi level from 0.51 to 2.65 per eV per atom. So large a change may come from a sharp peak, and is then unreliable."]}, "run_times": {"this_property": ["r²SCAN single point with band energies (8 atoms, 240 k-points, bands at 78 k-points): 44 s on 4 vCPUs (AMD EPYC).", "r²SCAN single point with band energies, 4 runs (8 atoms, 240 k-points): from 18 s to 25 s (both of those: bands at 320 k-points) on 16 vCPUs (AMD EPYC), summing to 88 s.", "BoltzTraP2, band interpolation and Boltzmann transport, 3 runs (8 atoms, 19 bands): from 14 s (78 irreducible k-points) to 24 s (480 irreducible k-points) on 4 vCPUs (AMD EPYC), summing to 62 s.", "Together these used 31 vCPU-minutes."]}}